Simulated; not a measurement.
{"film": "amorphous SiOCN with 11% H", "gas": "H₂O", "bond": "Si–N", "reaction": "Si–N + H₂O → Si–OH + H–N", "method": "Plane-wave PAW DFT in VASP 6.6.1, at Γ, in fixed periodic cells with one molecule and no spin. The learned potential PET-MAD, with D3(BJ), proposed paths from each bond's roomiest sides, chose the bonds that DFT repeats, and chose the optimiser's steps. r²SCAN+rVV10 converged every minimum and saddle on its own forces at 400 eV, and relaxed down both sides of each saddle. Vibrations, and the energies that an outcome or a doubt quotes, are also at those settings. The other energies are single points at those structures, at 600 eV and with harder PAW datasets for most non-metals, in r²SCAN+rVV10, r²SCAN, rev-vdW-DF2 and PBE0-D3(BJ), of which the last three may prefer other structures. The top and the products were also tried as a triplet and with opposed spins, in r²SCAN+rVV10.", "cells": "The film is modelled by 5 periodic cells, with no surface, which were chosen from 12 for a low energy and a wide gap. Each was built from chosen groups, with no dangling bond, by Wooten, Winer and Weaire's bond switching on our own rough springs, at a chosen 2.25 g/cm³, so its chemistry is assumed, and a deposited film has more defects. The learned potential PET-MAD-S 1.6 then relaxed each, with or without a brief anneal, and kept whichever of 40 or more local disturbances lowered it, and r²SCAN+rVV10 relaxed it to zero stress. This record uses 3 of them, with their atoms relaxed again in VASP.", "atoms_in_a_cell": {"Si": 40, "O": 40, "N": 18, "C": 10, "H": 14}, "check_against_measurements": "These reactions missed our check against the literature, which is thin, and covers only H₂O and H₂ at Si–O, Ge–O, Si–Si and Si–N. With zero-point energies, r²SCAN+rVV10's lowest energies of reaction were 0.5 to 1.6 eV under four measured enthalpies, in silica, a sodium silicate and amorphous silicon, with one sign right. That mean error of 1.1 eV, or 530% of their size, misses both our first mark of 35% and the looser 0.3 eV that replaced it. Looking afterwards, we found each measured value between our lowest and typical ones, so these quickly made cells' most strained bonds are probably weaker than those that such measurements see. Only two of three measured orders were right, as H₂ came out harder to free from silicon than from its nitride. Two barriers met their mark of 25% on average, which says little: H₂'s release from silicon was 36% too high, and SiO₂'s typical barrier for H₂O matched a value that a model only extrapolates from the growth of cracks.", "known_errors": "In 14 such reactions of small molecules, all four functionals put the top too low against CCSD(T), by 0.16 to 0.23 eV on average (12 to 18%). So their agreement doesn't bound the error, and a rate may be 10³ to 10⁴ times too high at 25 °C, though tunnelling would raise the true one. Their energies of reaction were 0.03 to 0.05 eV off (4 to 8%). At 26 bonds in films, none of them a sulphide or selenide, our second DFT code agreed in r²SCAN+rVV10 to about 0.01 eV (1 to 2%). So did a 2×2×2 mesh, but for In₂O₃ and silicon's Si–Si, where it was 0.05 to 0.08 eV higher (3 to 13%). The search can miss the molecule's lowest pose near a bond, which leaves a barrier too low. The rest is by the learned potential. In a cell twice as wide, tops moved by 0.05 eV on average (3%) and products by 0.08 eV (13%), mostly down. The choice of random bonds leaves a typical value unsure by about 0.2 eV (11% of a top, and 27% of an energy of reaction), and a lowest value depends on these cells' few most strained bonds. In eight cases of silicon's compounds with no metal, a search with twice the effort moved no lowest or median top or energy of reaction by over 0.07 eV (7% of their mean size).", "definitions": "The molecule H–Y splits across one of the film's bonds M–X, to give M–Y and X–H. Here M is Si, X is N, and Y is the molecule's O. Energies over the free gas include the strain of making room in a cell of fixed volume, which a surface would spare, and which can outweigh the bonds' own energies in a dense film or for a large molecule. The molecule reacts alone, inside the film. A second molecule, a surface, a charge or a radical can lower the barrier greatly. Other reactions, as where H goes to an atom that isn't bonded to M, weren't searched, and may be easier or end lower. These products too may lie lower once they have moved further apart. The top is the path's highest saddle, and the barrier counts from the lowest minimum found before it, which is usually the intact molecule near the bond or bound to M. Its way through the film to that minimum isn't included, and may be the slower step. The potential also proposed other forms of the molecule and of the products near the path's two ends, and the ways between those and the path weren't followed. The energy of reaction is that of the products' lowest form found. Where the film relaxed lower once the gas was taken away, energies count from that. Rates are for one bond, by harmonic transition-state theory, with no tunnelling or back reaction. Only the molecule, M, X and X's own H vibrate, none more softly than 60 cm⁻¹. A prefactor goes with the barrier as given, and so holds the zero-point term. The rate at 1 bar is the rate once there times the chance that a molecule is there, in equilibrium with an ideal gas, and free energies have each gas at 1 bar. The film needn't last at these temperatures.", "search": "The cells have 150 such bonds. The potential searched 24 at random, and 24 more whose tops or products were their cell's lowest in a quicker look at the rest. At the random ones it found a saddle at 21 and products that didn't last at 3. Those counts aren't DFT's.", "summary_eV": {"the lowest top over the free gas": {"r²SCAN+rVV10": 0.11, "r²SCAN": 0.33, "rev-vdW-DF2": 0.21, "PBE0-D3(BJ)": 0.21, "note": "M and X stay bonded."}, "the barrier at the bond with the lowest top": {"r²SCAN+rVV10": 0.91, "r²SCAN": 0.92, "rev-vdW-DF2": 0.94, "PBE0-D3(BJ)": 0.95, "note": "M and X stay bonded."}, "the lowest energy of reaction": {"r²SCAN+rVV10": -1.59, "r²SCAN": -1.4, "rev-vdW-DF2": -1.33, "PBE0-D3(BJ)": -1.47}, "a typical top over the free gas": {"r²SCAN+rVV10": 1.39, "r²SCAN": 1.61, "rev-vdW-DF2": 1.39, "PBE0-D3(BJ)": 1.5, "note": "It's over 3 bonds. M and X stay bonded at 2 of them. A doubt at one of them: With the gas taken from the path's start, the film relaxes to a form 0.10 eV over its first, so energies over the bare film may be too high by as much, and the barrier off by as much. A doubt at one of them: The path's own end is only 0.18 eV under its top, so the way on to the products' lowest form may pass higher."}, "a typical barrier": {"r²SCAN+rVV10": 1.94, "r²SCAN": 1.96, "rev-vdW-DF2": 1.85, "PBE0-D3(BJ)": 1.97, "note": "It's over 3 bonds. M and X stay bonded at 2 of them. A doubt at one of them: With the gas taken from the path's start, the film relaxes to a form 0.10 eV over its first, so energies over the bare film may be too high by as much, and the barrier off by as much. A doubt at one of them: The path's own end is only 0.18 eV under its top, so the way on to the products' lowest form may pass higher."}, "a typical energy of reaction": {"r²SCAN+rVV10": 0.72, "r²SCAN": 0.93, "rev-vdW-DF2": 0.8, "PBE0-D3(BJ)": 0.8, "note": "It's over 3 bonds. M and X stay bonded at 2 of them. A doubt at one of them: With the gas taken from the path's start, the film relaxes to a form 0.10 eV over its first, so energies over the bare film may be too high by as much, and the barrier off by as much."}}, "methods_agree_on": {"the sign of the lowest energy of reaction": true, "the sign of a typical energy of reaction": true, "the order of the bonds' tops": true, "the order of their energies of reaction": true}, "bonds": [{"cell": 1, "atoms_M_and_X": [21, 81], "chosen_for": "a low top", "outcome": "The path has one saddle. The barrier counts from another minimum of the molecule's, which lies 0.07 eV under the path's start. With the rest of the film held, the reacting atoms have no unstable vibration at the top, so their softest stands in for it, and any rate is rougher. M and X stay bonded in the products.", "over_the_free_gas_and_the_bare_film_eV": {"before the top": {"r²SCAN+rVV10": -0.53, "r²SCAN": -0.34, "rev-vdW-DF2": -0.44, "PBE0-D3(BJ)": -0.45}, "top": {"r²SCAN+rVV10": 0.41, "r²SCAN": 0.61, "rev-vdW-DF2": 0.46, "PBE0-D3(BJ)": 0.45}, "products": {"r²SCAN+rVV10": 0.21, "r²SCAN": 0.42, "rev-vdW-DF2": 0.36, "PBE0-D3(BJ)": 0.24}}, "barrier_eV": {"r²SCAN+rVV10": 0.94, "r²SCAN": 0.95, "rev-vdW-DF2": 0.89, "PBE0-D3(BJ)": 0.91}, "r²SCAN+rVV10": {"zero-point_energies_to_add_eV": {"before the top": 0.08, "top": 0.12, "products": 0.15}, "bare_film": {"M's_neighbours_Å": "O 1.63, O 1.69, N 1.73, C 1.93", "X's_neighbours_Å": "Si 1.73, Si 1.75, Si 1.78", "angles_at_X_from_M_degrees": [107, 135], "distances_Å": {"M–X": 1.73}, "Bader_charges": {"M": 3.07, "X": -2.31}, "gap_at_Γ_eV": {"r²SCAN+rVV10": 4.89, "PBE0-D3(BJ)": 6.67}}, "before the top": {"distances_Å": {"M–X": 1.73, "M–Y": 3.14, "Y–H": 0.98, "X–H": 3.32}, "Bader_charges": {"M": 3.08, "X": -2.31, "Y": -1.25, "H": 0.62}, "Y's_neighbours_Å": "H 0.97, H 0.98", "gap_at_Γ_eV": {"r²SCAN+rVV10": 4.87, "PBE0-D3(BJ)": 6.66}}, "top": {"distances_Å": {"M–X": 1.89, "M–Y": 1.9, "Y–H": 1.87, "X–H": 1.03}, "Bader_charges": {"M": 3.09, "X": -2.03, "Y": -1.42, "H": 0.48}, "gap_at_Γ_eV": {"r²SCAN+rVV10": 4.75, "PBE0-D3(BJ)": 6.53}}, "products": {"distances_Å": {"M–X": 1.97, "M–Y": 1.72, "Y–H": 2.12, "X–H": 1.02}, "Bader_charges": {"M": 3.11, "X": -1.99, "Y": -1.4, "H": 0.45}, "Y's_neighbours_Å": "H 0.96, Si 1.72", "gap_at_Γ_eV": {"r²SCAN+rVV10": 4.83, "PBE0-D3(BJ)": 6.62}}, "atoms_about_M_at_the_top_Å": "Si(M) 0.00 0.00 0.00; O -1.45 -0.55 -0.53; O -0.63 0.54 1.62; N(X) 0.88 1.67 -0.14; C 1.25 -1.38 0.32; O(Y) 0.72 -0.08 -1.75; H(H) 1.48 1.42 -0.94; H 0.21 -0.58 -2.40; Si -2.06 -2.05 -0.26; Si 2.08 -0.99 1.90; Si 2.45 -1.28 -1.15; Si 1.99 1.95 1.27; N 2.86 0.53 1.63; Si 0.21 3.21 -0.89; O 1.03 2.29 2.48; H 3.23 1.17 -1.52; C 3.64 0.22 -1.14; O 2.12 -2.12 -2.55; O 1.46 3.37 -1.90; O 0.17 4.17 0.40; O 3.05 3.09 0.81", "rates": {"25 °C": {"log10_prefactor_per_s": 11.0, "log10_rate_once_there_per_s": -4.8, "log10_rate_at_1_bar_per_s": -4.9, "its_range_over_the_methods": [-7.5, -4.9], "free_energy_of_reaction_eV": 0.81}, "400 °C": {"log10_prefactor_per_s": 11.1, "log10_rate_once_there_per_s": 4.0, "log10_rate_at_1_bar_per_s": 0.6, "its_range_over_the_methods": [-0.9, 0.6], "free_energy_of_reaction_eV": 1.44}, "900 °C": {"log10_prefactor_per_s": 11.0, "log10_rate_once_there_per_s": 7.0, "log10_rate_at_1_bar_per_s": 2.4, "its_range_over_the_methods": [1.5, 2.4], "free_energy_of_reaction_eV": 2.25}}}}, {"cell": 2, "atoms_M_and_X": [2, 90], "chosen_for": "low products", "outcome": "The path has one saddle. The barrier counts from another minimum of the molecule's, which lies 0.05 eV under the path's start.", "over_the_free_gas_and_the_bare_film_eV": {"before the top": {"r²SCAN+rVV10": -0.68, "r²SCAN": -0.5, "rev-vdW-DF2": -0.66, "PBE0-D3(BJ)": -0.64}, "top": {"r²SCAN+rVV10": 1.03, "r²SCAN": 1.22, "rev-vdW-DF2": 1.07, "PBE0-D3(BJ)": 1.11}, "products": {"r²SCAN+rVV10": -1.59, "r²SCAN": -1.4, "rev-vdW-DF2": -1.33, "PBE0-D3(BJ)": -1.47}}, "barrier_eV": {"r²SCAN+rVV10": 1.71, "r²SCAN": 1.73, "rev-vdW-DF2": 1.72, "PBE0-D3(BJ)": 1.75}, "r²SCAN+rVV10": {"zero-point_energies_to_add_eV": {"before the top": 0.08, "top": -0.02, "products": 0.1}, "top's_imaginary_wavenumber_with_the_rest_of_the_film_held_per_cm": 971, "bare_film": {"M's_neighbours_Å": "O 1.62, O 1.65, N 1.69, N 1.75", "X's_neighbours_Å": "Si 1.75, Si 1.78, Si 1.80", "angles_at_X_from_M_degrees": [125, 126], "distances_Å": {"M–X": 1.75}, "Bader_charges": {"M": 3.18, "X": -2.29}, "gap_at_Γ_eV": {"r²SCAN+rVV10": 4.34, "PBE0-D3(BJ)": 6.04}}, "before the top": {"distances_Å": {"M–X": 1.76, "M–Y": 3.51, "Y–H": 0.97, "X–H": 4.62}, "Bader_charges": {"M": 3.18, "X": -2.29, "Y": -1.27, "H": 0.63}, "Y's_neighbours_Å": "H 0.97, H 0.97", "gap_at_Γ_eV": {"r²SCAN+rVV10": 4.37, "PBE0-D3(BJ)": 6.07}}, "top": {"distances_Å": {"M–X": 1.9, "M–Y": 1.99, "Y–H": 1.29, "X–H": 1.24}, "Bader_charges": {"M": 3.18, "X": -2.14, "Y": -1.34, "H": 0.54}, "gap_at_Γ_eV": {"r²SCAN+rVV10": 4.44, "PBE0-D3(BJ)": 6.15}}, "products": {"distances_Å": {"M–X": 3.38, "M–Y": 1.59, "Y–H": 3.26, "X–H": 1.01}, "Bader_charges": {"M": 3.22, "X": -2.02, "Y": -1.52, "H": 0.48}, "Y's_neighbours_Å": "H 0.97, Si 1.59", "gap_at_Γ_eV": {"r²SCAN+rVV10": 4.33, "PBE0-D3(BJ)": 6.0}}, "atoms_about_M_at_the_top_Å": "Si(M) 0.00 0.00 0.00; O -1.58 0.17 -0.34; N 1.16 -0.07 1.25; O -0.20 -1.70 0.11; N(X) 0.83 0.72 -1.55; O(Y) 0.07 1.97 0.23; H(H) 0.86 1.64 -0.72; H 1.52 0.84 1.54; H 0.24 2.38 1.09; Si -0.14 1.75 -2.74; Si 2.41 0.30 -2.30; O 2.04 -0.74 -3.52; O 0.57 3.24 -2.73; H 3.02 3.37 -0.13; N 2.88 1.78 -3.06", "rates": {"25 °C": {"log10_prefactor_per_s": 13.2, "log10_rate_once_there_per_s": -15.7, "log10_rate_at_1_bar_per_s": -15.7, "its_range_over_the_methods": [-16.4, -15.7], "free_energy_of_reaction_eV": -1.05}, "400 °C": {"log10_prefactor_per_s": 12.1, "log10_rate_once_there_per_s": -0.7, "log10_rate_at_1_bar_per_s": -2.6, "its_range_over_the_methods": [-4.1, -2.6], "free_energy_of_reaction_eV": -0.46}, "900 °C": {"log10_prefactor_per_s": 11.8, "log10_rate_once_there_per_s": 4.4, "log10_rate_at_1_bar_per_s": 0.8, "its_range_over_the_methods": [-0.1, 0.8], "free_energy_of_reaction_eV": 0.29}}}}, {"cell": 2, "atoms_M_and_X": [28, 94], "chosen_for": "being typical", "outcome": "The path has one saddle. M and X stay bonded in the products.", "over_the_free_gas_and_the_bare_film_eV": {"before the top": {"r²SCAN+rVV10": -0.4, "r²SCAN": -0.16, "rev-vdW-DF2": -0.23, "PBE0-D3(BJ)": -0.27}, "top": {"r²SCAN+rVV10": 1.27, "r²SCAN": 1.51, "rev-vdW-DF2": 1.23, "PBE0-D3(BJ)": 1.43}, "products": {"r²SCAN+rVV10": 1.0, "r²SCAN": 1.24, "rev-vdW-DF2": 0.97, "PBE0-D3(BJ)": 1.14}}, "barrier_eV": {"r²SCAN+rVV10": 1.67, "r²SCAN": 1.67, "rev-vdW-DF2": 1.46, "PBE0-D3(BJ)": 1.7}, "r²SCAN+rVV10": {"zero-point_energies_to_add_eV": {"before the top": 0.1, "top": 0.0, "products": 0.12}, "top's_imaginary_wavenumber_with_the_rest_of_the_film_held_per_cm": 980, "bare_film": {"M's_neighbours_Å": "O 1.63, O 1.63, N 1.72, N 1.73", "X's_neighbours_Å": "Si 1.72, Si 1.78, Si 1.80", "angles_at_X_from_M_degrees": [122, 127], "distances_Å": {"M–X": 1.72}, "Bader_charges": {"M": 3.18, "X": -2.3}, "gap_at_Γ_eV": {"r²SCAN+rVV10": 4.34, "PBE0-D3(BJ)": 6.04}}, "before the top": {"distances_Å": {"M–X": 1.73, "M–Y": 3.01, "Y–H": 0.97, "X–H": 3.45}, "Bader_charges": {"M": 3.18, "X": -2.3, "Y": -1.27, "H": 0.64}, "Y's_neighbours_Å": "H 0.97, H 0.97", "gap_at_Γ_eV": {"r²SCAN+rVV10": 4.36, "PBE0-D3(BJ)": 6.05}}, "top": {"distances_Å": {"M–X": 1.87, "M–Y": 1.91, "Y–H": 1.34, "X–H": 1.21}, "Bader_charges": {"M": 3.19, "X": -2.14, "Y": -1.34, "H": 0.54}, "gap_at_Γ_eV": {"r²SCAN+rVV10": 4.21, "PBE0-D3(BJ)": 5.91}}, "products": {"distances_Å": {"M–X": 1.92, "M–Y": 1.76, "Y–H": 1.99, "X–H": 1.03}, "Bader_charges": {"M": 3.19, "X": -2.01, "Y": -1.41, "H": 0.48}, "Y's_neighbours_Å": "H 0.96, Si 1.76", "gap_at_Γ_eV": {"r²SCAN+rVV10": 4.1, "PBE0-D3(BJ)": 5.8}}, "atoms_about_M_at_the_top_Å": "Si(M) 0.00 0.00 0.00; O -0.40 -0.10 -1.59; O -0.43 -1.15 1.12; N 1.70 -0.68 0.04; N(X) 0.42 1.70 0.64; O(Y) -1.68 0.84 0.30; H(H) -0.75 1.55 0.93; H -2.34 0.41 0.86; Si -0.54 -0.94 2.72; O -0.98 0.61 2.91; Si -0.03 3.21 -0.31; O -2.72 -1.41 -1.29; Si 1.57 2.14 2.03; O 2.84 1.49 -1.11; O -1.23 3.12 -1.38; N 1.36 3.69 -1.13; Si 2.78 2.99 -0.54; N 0.38 2.95 3.06; N 2.65 3.17 1.19; O -0.59 4.19 0.87; O -3.27 3.30 0.37", "rates": {"25 °C": {"log10_prefactor_per_s": 13.9, "log10_rate_once_there_per_s": -14.3, "log10_rate_at_1_bar_per_s": -16.4, "its_range_over_the_methods": [-20.5, -15.8], "free_energy_of_reaction_eV": 1.57}, "400 °C": {"log10_prefactor_per_s": 12.9, "log10_rate_once_there_per_s": 0.3, "log10_rate_at_1_bar_per_s": -4.7, "its_range_over_the_methods": [-6.5, -4.4], "free_energy_of_reaction_eV": 2.19}, "900 °C": {"log10_prefactor_per_s": 12.5, "log10_rate_once_there_per_s": 5.3, "log10_rate_at_1_bar_per_s": -0.5, "its_range_over_the_methods": [-1.5, -0.3], "free_energy_of_reaction_eV": 2.98}}}}, {"cell": 3, "atoms_M_and_X": [16, 103], "chosen_for": "a low top", "outcome": "The path has one saddle. The barrier counts from another minimum of the molecule's, which lies 0.62 eV under the path's start. That minimum was found close by in another search, which may not be among these runs. M and X stay bonded in the products.", "over_the_free_gas_and_the_bare_film_eV": {"before the top": {"r²SCAN+rVV10": -0.8, "r²SCAN": -0.59, "rev-vdW-DF2": -0.73, "PBE0-D3(BJ)": -0.74}, "top": {"r²SCAN+rVV10": 0.11, "r²SCAN": 0.33, "rev-vdW-DF2": 0.21, "PBE0-D3(BJ)": 0.21}, "products": {"r²SCAN+rVV10": -1.09, "r²SCAN": -0.87, "rev-vdW-DF2": -0.92, "PBE0-D3(BJ)": -1.01}}, "barrier_eV": {"r²SCAN+rVV10": 0.91, "r²SCAN": 0.92, "rev-vdW-DF2": 0.94, "PBE0-D3(BJ)": 0.95}, "r²SCAN+rVV10": {"zero-point_energies_to_add_eV": {"before the top": 0.1, "top": 0.02, "products": 0.18}, "top's_imaginary_wavenumber_with_the_rest_of_the_film_held_per_cm": 983, "bare_film": {"M's_neighbours_Å": "O 1.61, O 1.62, O 1.63, N 1.68", "X's_neighbours_Å": "H 1.02, Si 1.68, Si 1.72", "angles_at_X_from_M_degrees": [118, 125], "distances_Å": {"M–X": 1.68}, "Bader_charges": {"M": 3.22, "X": -1.98}, "gap_at_Γ_eV": {"r²SCAN+rVV10": 4.68, "PBE0-D3(BJ)": 6.46}}, "before the top": {"distances_Å": {"M–X": 1.67, "M–Y": 3.29, "Y–H": 0.97, "X–H": 3.73}, "Bader_charges": {"M": 3.22, "X": -2.01, "Y": -1.3, "H": 0.64}, "Y's_neighbours_Å": "H 0.97, H 0.98", "gap_at_Γ_eV": {"r²SCAN+rVV10": 4.72, "PBE0-D3(BJ)": 6.5}}, "top": {"distances_Å": {"M–X": 1.83, "M–Y": 1.82, "Y–H": 1.11, "X–H": 1.46}, "Bader_charges": {"M": 3.24, "X": -1.89, "Y": -1.36, "H": 0.62}, "gap_at_Γ_eV": {"r²SCAN+rVV10": 4.71, "PBE0-D3(BJ)": 6.47}}, "products": {"distances_Å": {"M–X": 1.95, "M–Y": 1.66, "Y–H": 2.21, "X–H": 1.02}, "Bader_charges": {"M": 3.24, "X": -1.69, "Y": -1.42, "H": 0.46}, "Y's_neighbours_Å": "H 0.97, Si 1.66", "gap_at_Γ_eV": {"r²SCAN+rVV10": 4.73, "PBE0-D3(BJ)": 6.5}}, "atoms_about_M_at_the_top_Å": "Si(M) 0.00 0.00 0.00; O -1.01 1.30 -0.22; O 1.05 0.97 0.86; O -0.35 -1.12 1.18; O(Y) 1.39 -0.40 -1.10; N(X) -0.81 -0.84 -1.42; H(H) 0.58 -0.64 -1.82; H -1.52 -0.26 -1.87; H 2.08 0.28 -1.25; Si 0.48 1.75 2.17; H 2.29 -1.23 1.35; Si -1.36 -2.40 1.13; Si -1.24 -2.47 -1.59; N -0.89 -3.37 -0.18; O -0.29 -2.99 -2.78; O -2.80 -2.53 -2.08; H -1.80 0.31 -3.92; H 2.38 -1.40 -3.40; H 2.13 0.28 -3.87", "rates": {"25 °C": {"log10_prefactor_per_s": 13.5, "log10_rate_once_there_per_s": -1.9, "log10_rate_at_1_bar_per_s": -1.9, "its_range_over_the_methods": [-2.5, -1.9], "free_energy_of_reaction_eV": -0.46}, "400 °C": {"log10_prefactor_per_s": 12.6, "log10_rate_once_there_per_s": 5.8, "log10_rate_at_1_bar_per_s": 4.0, "its_range_over_the_methods": [2.3, 4.0], "free_energy_of_reaction_eV": 0.18}, "900 °C": {"log10_prefactor_per_s": 12.4, "log10_rate_once_there_per_s": 8.4, "log10_rate_at_1_bar_per_s": 4.5, "its_range_over_the_methods": [3.5, 4.5], "free_energy_of_reaction_eV": 1.01}}}}, {"cell": 3, "atoms_M_and_X": [17, 85], "chosen_for": "being typical", "outcome": "The path has one saddle. The barrier counts from another minimum of the molecule's, which lies 1.04 eV under the path's start.", "over_the_free_gas_and_the_bare_film_eV": {"before the top": {"r²SCAN+rVV10": -0.64, "r²SCAN": -0.45, "rev-vdW-DF2": -0.57, "PBE0-D3(BJ)": -0.56}, "top": {"r²SCAN+rVV10": 1.37, "r²SCAN": 1.6, "rev-vdW-DF2": 1.41, "PBE0-D3(BJ)": 1.48}, "products": {"r²SCAN+rVV10": 0.31, "r²SCAN": 0.51, "rev-vdW-DF2": 0.49, "PBE0-D3(BJ)": 0.38}}, "barrier_eV": {"r²SCAN+rVV10": 2.01, "r²SCAN": 2.05, "rev-vdW-DF2": 1.98, "PBE0-D3(BJ)": 2.04}, "r²SCAN+rVV10": {"zero-point_energies_to_add_eV": {"before the top": 0.06, "top": 0.0, "products": 0.14}, "top's_imaginary_wavenumber_with_the_rest_of_the_film_held_per_cm": 1274, "bare_film": {"M's_neighbours_Å": "O 1.62, O 1.68, N 1.70, N 1.76", "X's_neighbours_Å": "Si 1.75, Si 1.76, Si 1.76", "angles_at_X_from_M_degrees": [119, 124], "distances_Å": {"M–X": 1.76}, "Bader_charges": {"M": 3.18, "X": -2.31}, "gap_at_Γ_eV": {"r²SCAN+rVV10": 4.68, "PBE0-D3(BJ)": 6.46}}, "before the top": {"distances_Å": {"M–X": 1.76, "M–Y": 4.29, "Y–H": 0.97, "X–H": 5.86}, "Bader_charges": {"M": 3.19, "X": -2.31, "Y": -1.25, "H": 0.63}, "Y's_neighbours_Å": "H 0.97, H 0.97", "gap_at_Γ_eV": {"r²SCAN+rVV10": 4.68, "PBE0-D3(BJ)": 6.46}}, "top": {"distances_Å": {"M–X": 2.03, "M–Y": 1.8, "Y–H": 1.22, "X–H": 1.31}, "Bader_charges": {"M": 3.18, "X": -2.15, "Y": -1.41, "H": 0.56}, "gap_at_Γ_eV": {"r²SCAN+rVV10": 4.66, "PBE0-D3(BJ)": 6.44}}, "products": {"distances_Å": {"M–X": 2.92, "M–Y": 1.64, "Y–H": 2.05, "X–H": 1.02}, "Bader_charges": {"M": 3.19, "X": -1.99, "Y": -1.48, "H": 0.47}, "Y's_neighbours_Å": "H 0.99, Si 1.64", "gap_at_Γ_eV": {"r²SCAN+rVV10": 4.6, "PBE0-D3(BJ)": 6.38}}, "atoms_about_M_at_the_top_Å": "Si(M) 0.00 0.00 0.00; O 0.72 0.28 1.50; O 0.73 0.21 -1.53; N -0.79 1.56 -0.25; O(Y) 0.43 -1.74 -0.19; H(H) -0.80 -1.80 -0.21; N(X) -1.63 -1.10 0.53; H 1.04 -1.99 -0.93; Si 0.60 -0.73 -2.86; H 0.96 -2.34 1.84; Si -3.27 -0.51 0.27; O -0.85 -1.49 -2.87; Si -1.56 -2.43 1.74; O -3.40 0.26 -1.15; N 1.81 -1.93 -2.48; C 0.19 -3.03 2.19; O -3.72 0.37 1.59; O -2.25 -1.90 3.11; O -2.26 -3.48 -1.27; O -4.31 -1.75 0.23", "rates": {"25 °C": {"log10_prefactor_per_s": 12.2, "log10_rate_once_there_per_s": -21.7, "log10_rate_at_1_bar_per_s": -21.7, "its_range_over_the_methods": [-22.6, -21.3], "free_energy_of_reaction_eV": 0.9}, "400 °C": {"log10_prefactor_per_s": 11.1, "log10_rate_once_there_per_s": -3.9, "log10_rate_at_1_bar_per_s": -5.7, "its_range_over_the_methods": [-7.4, -5.7], "free_energy_of_reaction_eV": 1.55}, "900 °C": {"log10_prefactor_per_s": 10.7, "log10_rate_once_there_per_s": 2.1, "log10_rate_at_1_bar_per_s": -1.2, "its_range_over_the_methods": [-2.2, -1.2], "free_energy_of_reaction_eV": 2.38}}}, "doubts": ["Some of these results are doubtful; see the notes after them."], "notes_on_the_results": {"doubts": ["With the gas taken from the path's start, the film relaxes to a form 0.10 eV over its first, so energies over the bare film may be too high by as much, and the barrier off by as much."]}}, {"cell": 3, "atoms_M_and_X": [31, 94], "chosen_for": "being typical", "outcome": "The path has one saddle. The barrier counts from another minimum of the molecule's, which lies 0.26 eV under the path's start. The products' lowest form is 0.48 eV under the path's own end. M and X stay bonded in the products.", "over_the_free_gas_and_the_bare_film_eV": {"before the top": {"r²SCAN+rVV10": -0.61, "r²SCAN": -0.43, "rev-vdW-DF2": -0.58, "PBE0-D3(BJ)": -0.58}, "top": {"r²SCAN+rVV10": 1.52, "r²SCAN": 1.73, "rev-vdW-DF2": 1.54, "PBE0-D3(BJ)": 1.59}, "products": {"r²SCAN+rVV10": 0.84, "r²SCAN": 1.06, "rev-vdW-DF2": 0.94, "PBE0-D3(BJ)": 0.89}}, "barrier_eV": {"r²SCAN+rVV10": 2.13, "r²SCAN": 2.15, "rev-vdW-DF2": 2.12, "PBE0-D3(BJ)": 2.17}, "r²SCAN+rVV10": {"zero-point_energies_to_add_eV": {"before the top": 0.07, "top": 0.01, "products": 0.15}, "top's_imaginary_wavenumber_with_the_rest_of_the_film_held_per_cm": 562, "bare_film": {"M's_neighbours_Å": "O 1.66, O 1.66, N 1.73, C 1.89", "X's_neighbours_Å": "Si 1.70, Si 1.73, Si 1.74", "angles_at_X_from_M_degrees": [116, 118], "distances_Å": {"M–X": 1.73}, "Bader_charges": {"M": 3.09, "X": -2.32}, "gap_at_Γ_eV": {"r²SCAN+rVV10": 4.68, "PBE0-D3(BJ)": 6.46}}, "before the top": {"distances_Å": {"M–X": 1.73, "M–Y": 3.93, "Y–H": 0.97, "X–H": 4.2}, "Bader_charges": {"M": 3.09, "X": -2.32, "Y": -1.25, "H": 0.63}, "Y's_neighbours_Å": "H 0.97, H 0.97", "gap_at_Γ_eV": {"r²SCAN+rVV10": 4.61, "PBE0-D3(BJ)": 6.41}}, "top": {"distances_Å": {"M–X": 1.88, "M–Y": 1.97, "Y–H": 1.34, "X–H": 1.17}, "Bader_charges": {"M": 3.1, "X": -2.17, "Y": -1.33, "H": 0.55}, "gap_at_Γ_eV": {"r²SCAN+rVV10": 4.71, "PBE0-D3(BJ)": 6.44}}, "products": {"distances_Å": {"M–X": 2.0, "M–Y": 1.72, "Y–H": 3.44, "X–H": 1.03}, "Bader_charges": {"M": 3.1, "X": -2.01, "Y": -1.41, "H": 0.44}, "Y's_neighbours_Å": "H 0.97, Si 1.72", "gap_at_Γ_eV": {"r²SCAN+rVV10": 4.64, "PBE0-D3(BJ)": 6.4}}, "atoms_about_M_at_the_top_Å": "Si(M) 0.00 0.00 0.00; O -0.07 1.27 -1.07; O 1.43 -0.78 0.39; N(X) -1.41 -1.22 0.24; O(Y) 0.06 -1.16 -1.59; H(H) -0.93 -1.57 -0.77; C -0.34 0.73 1.81; H 0.91 -1.62 -1.57; H -0.88 -0.08 2.31; H -1.03 1.58 1.75; Si 2.75 0.07 0.64; Si -2.95 -0.70 -0.40; Si -1.03 -2.68 1.20; O -2.92 0.90 -0.66; O -0.11 -2.18 2.48; H -0.21 -3.18 -1.00; H 0.13 -0.30 -3.46; N -0.26 -3.58 -0.06; O -2.82 -1.43 -1.86; N -4.27 -1.11 0.68", "rates": {"25 °C": {"log10_prefactor_per_s": 12.4, "log10_rate_once_there_per_s": -23.6, "log10_rate_at_1_bar_per_s": -23.6, "its_range_over_the_methods": [-24.6, -23.4], "free_energy_of_reaction_eV": 1.45}, "400 °C": {"log10_prefactor_per_s": 11.5, "log10_rate_once_there_per_s": -4.4, "log10_rate_at_1_bar_per_s": -6.7, "its_range_over_the_methods": [-8.3, -6.7], "free_energy_of_reaction_eV": 2.11}, "900 °C": {"log10_prefactor_per_s": 11.2, "log10_rate_once_there_per_s": 2.1, "log10_rate_at_1_bar_per_s": -1.7, "its_range_over_the_methods": [-2.6, -1.7], "free_energy_of_reaction_eV": 2.94}}}, "doubts": ["Some of these results are doubtful; see the notes after them."], "notes_on_the_results": {"doubts": ["The path's own end is only 0.18 eV under its top, so the way on to the products' lowest form may pass higher."]}}], "run_times": ["r²SCAN+rVV10 relaxation of the film alone, in VASP, 3 runs (122 atoms): 182 to 243 s each on 16 vCPUs (AMD EPYC, Intel Xeon).", "a search for the reaction's paths with the learned potential PET-MAD and D3(BJ), 3 runs (125 atoms): 4,066 to 4,712 s each on 8 vCPUs (Intel Xeon).", "r²SCAN+rVV10 search for the saddle and its two sides, in VASP, with the learned potential PET-MAD choosing the steps, 6 runs (125 atoms): 1,259 to 2,122 s each on 16 vCPUs (AMD EPYC).", "r²SCAN+rVV10 relaxation of the products, in VASP, with the learned potential PET-MAD choosing the steps, 6 runs (125 atoms): 193 to 304 s each on 16 vCPUs (AMD EPYC, Intel Xeon).", "single points in r²SCAN+rVV10, then rev-vdW-DF2, then r²SCAN, then PBE0-D3(BJ), in VASP, 22 runs (3 to 125 atoms): 158 to 2,094 s each on 16 vCPUs (AMD EPYC, Intel Xeon).", "r²SCAN+rVV10 vibrations of the reacting atoms, by finite differences, in VASP, 24 runs (122 to 125 atoms): 544 to 2,213 s each on 16 vCPUs (AMD EPYC, Intel Xeon).", "r²SCAN+rVV10 single points with no spin, opposed spins and as a triplet, in VASP, 12 runs (125 atoms): 483 to 1,365 s each on 16 vCPUs (AMD EPYC, Intel Xeon).", "r²SCAN+rVV10 relaxation of the film once the gas is taken out, in VASP, with the learned potential PET-MAD choosing the steps, 6 runs (122 atoms): 221 to 431 s each on 16 vCPUs (AMD EPYC, Intel Xeon).", "r²SCAN+rVV10 relaxation and vibrations of the free gas, in VASP (3 atoms): 507 s on 16 vCPUs (Intel Xeon)."]}